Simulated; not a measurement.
{"formula": "HgCdTe2", "space_group": "R3m", "property": "thermal expansion", "method": {"name": "the quasi-harmonic approximation to first order (Grüneisen's relation), by finite displacements in r²SCAN+rVV10", "program": "The DFT code for the forces and stresses, with our own scripts for the phonons and their sums", "known_error": "In our test of r²SCAN on 31 insulators without moments, mostly simple and all bonded in three dimensions, the mean coefficient near 300 K was typically 9% from the measured one, and nine in ten were within 20%, while the seven whose axes were compared, all uniaxial, were typically 1 × 10⁻⁶/K off along an axis and 4 at worst, which a crystal that expands more may exceed."}, "notes": ["The phonons are frozen waves at 10 special wavevectors, in supercells of up to 24 atoms, with the crystal pulled and pushed by up to 0.8%.", "The modes and the stiffness are kept as at 0 K, so above 300 K a real crystal's coefficient usually rises further than these do.", "The full quasi-harmonic approximation, which lets the crystal soften as it swells and here, as a simplification, takes each frequency as a straight line in the strain, is no surer than the first order.", "In our test, a finer set of wavevectors typically moved the Grüneisen parameter of a group of modes by under 0.1, but by up to 0.4, and its mean frequency by up to 6%.", "The listed modes are at the volume of 0 K, and their Grüneisen parameters are for pressure from all sides. A single mode's is less sure than a group's, above all at a low frequency.", "Left out are defects, melting and other changes of phase, and any anharmonicity beyond the modes' shift with strain.", "A mean coefficient is over the directions, and at one temperature unless a range is named. The bulk moduli are Reuss's bound. Those at 0 and 300 K are the static lattice's at those temperatures' volumes, so they have only the softening that comes from swelling. The modes are grouped by frequency, and their Grüneisen parameters are weighted by heat capacity. Those, the thermal pressures and any compliances are at the volume of 0 K with zero-point motion, and the mean coefficient is the thermal pressure over three times the modulus there.", "Wavevectors q are in the reciprocal axes of the conventional cell.", "The values leave out spin–orbit coupling.", "The remaining notes are on the crystal's structure and ground state.", "With spin–orbit coupling a gap in r²SCAN+rVV10 is usually too narrow, so it needn't be nearer the real one than the gap without."], "caution": "The crystal's structure or ground state is in some doubt; see the notes after the results.", "structure": {"cell": {"a": 4.615, "c": 22.558}, "sites": [["Hg", "3a", 0, 0, 0], ["Cd", "3a", 0, 0, 0.4997], ["Te", "3a", 0, 0, 0.1255], ["Te", "3a", 0, 0, 0.6249]], "relaxed_in": "r²SCAN+rVV10", "starting_structure": "a calculated one from the Materials Project"}, "values": {"mean_linear_expansion_at_300_K_1e-6_per_K": 4.1, "expansion_by_axis_at_300_K_1e-6_per_K": {"a": 4.0, "b": 4.0, "c": 4.4}, "thermal_pressure_by_axis_at_300_K_MPa_per_K": {"a": 0.52, "b": 0.52, "c": 0.53}, "compliances_at_0_K_per_TPa": {"S11 + S12": 13.7, "S13": -5.92, "S33": 19.9}, "mean_linear_expansion_by_temperature_1e-6_per_K": {"100 K": 2.0, "200 K": 3.8, "300 K": 4.1, "400 K": 4.3, "500 K": 4.4, "700 K": 4.4, "1000 K": 4.5, "1300 K": 4.5}, "mean_linear_expansion_from_300_to_1000_K_1e-6_per_K": 4.4, "fully_quasi_harmonic_expansion_at_300_K_1e-6_per_K": 4.4, "mean_gruneisen_parameter_at_300_K": 0.45, "mean_frequency_by_third_of_the_modes_cm-1": {"lowest": 29, "middle": 104, "highest": 144}, "gruneisen_parameter_by_third_of_the_modes": {"lowest": -2.0, "middle": 1.6, "highest": 1.8}, "part_of_mean_expansion_by_third_of_the_modes_1e-6_per_K": {"lowest": -6.2, "middle": 4.8, "highest": 5.5}, "thermal_pressure_at_300_K_MPa_per_K": 0.53, "zero_point_swelling_percent_of_volume": 0.26, "volume_at_300_K_Å3_per_atom": 34.82, "density_at_300_K_g_per_cm3": 6.77, "static_bulk_modulus_GPa": 43, "bulk_modulus_at_0_K_GPa": 42, "bulk_modulus_at_300_K_GPa": 42, "heat_capacity_at_constant_pressure_at_300_K_J_per_K_mol_atoms": 24.5, "specific_heat_at_300_K_J_per_g_K": 0.172, "calculated_wavevectors": [{"at": "q = (1/6, 0, 1/6)", "percent_of_zone": 7.4, "modes_as_cm-1_and_gruneisen_parameter": [[17, -1.5], [18, -0.6], [26, -2.7], [33, -0.5], [43, 0.8], [86, 1.2], [117, 2.2], [122, 1.9], [132, 1.8], [142, 1.8], [144, 2.0], [156, 1.6]]}, {"at": "q = (0, 1/6, 5/6)", "percent_of_zone": 7.4, "modes_as_cm-1_and_gruneisen_parameter": [[16, -1.9], [23, -0.7], [26, -2.7], [33, -0.7], [54, 1.1], [82, 1.2], [117, 2.2], [120, 2.0], [134, 1.6], [142, 1.9], [144, 2.0], [155, 1.5]]}, {"at": "q = (1/6, 0, 7/6)", "percent_of_zone": 7.4, "modes_as_cm-1_and_gruneisen_parameter": [[20, -2.0], [24, -1.0], [29, -1.7], [35, -0.7], [58, 1.3], [77, 1.2], [118, 2.2], [121, 2.1], [135, 1.6], [142, 1.9], [144, 1.9], [156, 1.5]]}, {"at": "q = (1/2, 0, 1/2)", "percent_of_zone": 3.7, "modes_as_cm-1_and_gruneisen_parameter": [[18, -5.0], [29, -1.1], [32, -3.1], [41, -0.9], [84, 1.3], [99, 1.2], [125, 1.6], [127, 2.1], [136, 1.6], [142, 2.0], [146, 2.0], [152, 1.9]]}, {"at": "q = (0, 1/2, 1/2)", "percent_of_zone": 7.4, "modes_as_cm-1_and_gruneisen_parameter": [[16, -7.0], [21, -4.2], [29, -3.8], [31, -2.5], [87, 1.0], [106, 1.3], [126, 2.1], [128, 1.6], [133, 1.8], [141, 1.8], [147, 2.0], [148, 2.0]]}, {"at": "q = (1/6, 1/6, 1/2)", "percent_of_zone": 14.8, "modes_as_cm-1_and_gruneisen_parameter": [[22, -1.6], [24, -1.5], [35, -1.1], [37, -1.2], [67, 1.1], [91, 1.4], [122, 1.9], [124, 2.0], [135, 1.8], [140, 1.8], [146, 2.0], [155, 1.7]]}, {"at": "q = (1/6, 1/6, 3/2)", "percent_of_zone": 7.4, "modes_as_cm-1_and_gruneisen_parameter": [[23, -2.1], [25, -1.8], [33, -1.4], [38, -1.3], [74, 1.2], [85, 1.3], [123, 2.0], [125, 2.0], [134, 1.6], [143, 2.0], [145, 2.0], [153, 1.6]]}, {"at": "q = (1/3, 1/6, 1/6)", "percent_of_zone": 14.8, "modes_as_cm-1_and_gruneisen_parameter": [[23, -2.1], [26, -1.7], [38, -1.3], [42, -1.2], [82, 1.2], [100, 1.4], [122, 1.6], [128, 1.9], [136, 1.8], [140, 1.9], [147, 2.0], [154, 1.9]]}, {"at": "q = (1/6, 1/3, 5/6)", "percent_of_zone": 14.8, "modes_as_cm-1_and_gruneisen_parameter": [[21, -4.1], [23, -2.0], [30, -2.6], [40, -1.5], [84, 1.1], [103, 1.4], [124, 1.7], [128, 1.9], [136, 1.8], [140, 1.9], [146, 2.0], [152, 1.9]]}, {"at": "q = (1/3, 1/6, 7/6)", "percent_of_zone": 14.8, "modes_as_cm-1_and_gruneisen_parameter": [[22, -3.1], [24, -2.3], [34, -1.9], [42, -1.2], [84, 1.3], [99, 1.3], [125, 1.8], [127, 1.8], [136, 1.8], [141, 1.9], [145, 2.0], [153, 1.9]]}]}, "ground_state": {"method": "r²SCAN+rVV10", "program": "dft", "energy_above_hull_meV_per_atom": 4, "magnetic_order": "none"}, "notes_on_the_results": {"notes": ["The wavevectors were chosen by the learned potentials PET-OMAD and PET-MAD, which give −1.6 and 12.1 × 10⁻⁶/K for the mean coefficient at 300 K, on structures that the potentials relaxed and DFT didn't. To judge by them, this set may miss the mean coefficient by 0.3 × 10⁻⁶/K, and an axis by 0.8.", "Modes with a negative Grüneisen parameter, which stiffen as the crystal swells, take 6.2 × 10⁻⁶/K from the mean coefficient, which is 60% of what the rest adds. They lie at 26 cm⁻¹ on average, with 48% of their kinetic energy on Hg.", "In DFT the crystal has no imaginary mode at the wavevectors that were calculated for these numbers, near the volume that zero-point motion gives it. The electrons are smeared by 0.25 eV, which can hide an instability that comes from states near the Fermi level. The crystal is stable throughout the zone in the learned potentials PET-OMAD, PET-MAD and PET-OMat, on structures that the potentials relaxed and DFT didn't.", "A separate calculation of its harmonic spectrum, by frozen waves, found no imaginary mode at its own wavevectors.", "The remaining notes are on the crystal's structure and ground state.", "In r²SCAN+rVV10, a gap as narrow as this crystal's is often half the real one, or less."]}, "run_times": {"this_property": ["The learned potential PET-OMAD, relaxation, and quasi-harmonic phonons in supercells (4-atom unit cell): 35 s on 4 vCPUs (AMD EPYC).", "The learned potential PET-MAD, relaxation, and quasi-harmonic phonons in supercells (4-atom unit cell): 50 s on 4 vCPUs (AMD EPYC).", "The learned potential PET-OMat, relaxation, and quasi-harmonic phonons in supercells (4-atom unit cell): 35 s on 4 vCPUs (AMD EPYC).", "r²SCAN+rVV10 single point, 16 runs (4 atoms, 1,323 k-points): 25 to 38 s each on 4 vCPUs (AMD EPYC), summing to 8.8 min.", "r²SCAN+rVV10 single point, 376 runs: from 12 s (8 atoms, 112 k-points) to 68 s (24 atoms, 48 k-points) on 16 vCPUs, summing to 4.6 h.", "Together these used 74 vCPU-hours."]}}